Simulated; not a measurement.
{"material": "P6₃/mcm Hf₅Al₃N(10-10) on Fm-3m Ag(110)", "family": "joints between two conductors", "design": {"substrate": "Ag", "film": "Hf5Al3N", "fit": 1}, "method": "One abrupt interface between two stoichiometric slabs in vacuum, at 0 K, with the film strained to the substrate. Indices are on the axes of each space group's standard setting. Each crystal was relaxed beforehand in r²SCAN+rVV10 in VASP. The learned potential PET-MAD ranked its faces and endings, and with D3 chose the arrangement, and but for magnetic metals and some other magnets set the film's thinning and inner displacements and each slab's far face, which DFT holds as they are. r²SCAN+rVV10 in our DFT code (PAW, 480 eV, dipole correction) relaxed up to 6 Å on each side of the interface, and the same atoms of each slab alone, for up to three pairs of endings. The values are those of the pair with the highest work of separation less the cost of its two cuts, which is the potential's less what the bare slabs gain in DFT.", "check_against_measurements": {"summary": "The works were compared with published values for 30 pairs. The 6 pairs of solid elements, whose values rest on estimated surface energies, were 0.27 J/m² off (root mean square), but the 24 of a metal on a carbide, nitride or boride, mostly measured as liquid drops and then raised by 28% (the median by which the solid metals' calculated surface energies exceed their liquids' measured surface tensions), were 1.3 J/m² too high on average, and their differences hardly beat predicting none (1.15 against 1.26 J/m²). The work functions of 41 faces, nearly all of elements, were 0.31 eV off, and 0.11 eV too low on average. Works between other compounds, and the distance, are unchecked. About a fifth of the library was added after this comparison: most of its magnets, ordered alloys and semimetals, every crystal of over 24 atoms, and those with Pr, Nd or a noble gas.", "properties": {"work of separation": {"bar": "missed, with an error in a change of 1.18 J/m², against a bar of 0.45 and 1.44 for predicting no change", "least_change_taken_as_resolved": "1.45 J/m²"}, "contact potential": {"bar": "missed, with an error in a change of 0.41 eV, against a bar of 0.30 and 0.82 for predicting no change", "least_change_taken_as_resolved": "0.45 eV"}}}, "warnings": ["Nothing tests how far the two crystals would react in time, or whether this interface could be grown. Other faces, endings or oxygen contents can give very different values."], "caution": "Some of these results are doubtful; see the notes after them.", "substrate": {"formula": "Ag", "space_group": "Fm-3m", "lattice_lengths_A": [4.083, 4.083, 4.083], "face": "(110)", "cells_in_the_ending": 1, "outer_planes_before_relaxing": "Ag, Ag at 1.4 Å, Ag at 2.9 Å", "bare_work_function_eV": 4.22}, "film": {"formula": "Hf5Al3N", "space_group": "P6_3/mcm", "lattice_lengths_A": [8.031, 8.031, 5.629], "face": "(10-10)", "cells_in_the_ending": 1, "outer_planes_before_relaxing": "Al₂, Hf₂ at 0.5 Å, Hf₂ at 1.2 Å, Hf₂Al₂N₂ at 2.8 Å", "on_the_relaxed_bare_face": "each element's outermost atom lies at a depth of 0.0 Å for Al, 0.6 Å for Hf and 2.8 Å for N", "note": "The lattice lengths are the unstrained crystal's, and the bare levels the strained film's.", "bare_work_function_eV": 4.73}, "fit": "1 cell of Hf₅Al₃N(10-10) on 4 of Ag(110), with [0001] along [1-10], in 47.1 Å² and 68 atoms; the film is strained by +2.6% and +1.7% in the plane and −1.2% along its normal", "values": {"work_of_separation_J_per_m2": 2.63, "shortest_distance_across_A": 2.54, "contact_potential_eV": 0.52}, "standard_errors": {}, "definitions": {"work_of_separation_J_per_m2": "The energy to part the interface into two relaxed slabs, with the film still strained.", "shortest_distance_across_A": "The shortest distance between an atom of the substrate and one of the film.", "contact_potential_eV": "The film's work function less the substrate's, on the bare faces that join."}, "search": ["the learned potential PET-MAD, with D3's dispersion, relaxed 32 placings, and has a work of separation of 2.88 J/m² for this one", "Hf₅Al₃N ends, before relaxing and in one cell of its face, in Al₂, Hf₂ at 0.5 Å, Hf₂ at 1.2 Å, Hf₂Al₂N₂ at 2.8 Å"], "other_endings": [], "bonding": "shortest distance across 2.54 Å (Al–Ag, the film's atom first); contacts within 1.17 times their covalent radii and 0.7 Å of both atoms' shortest: Al–Ag 17.0 per nm² at 2.54–2.85 Å, Hf–Ag 27.6 per nm² at 2.91–3.31 Å", "structure": {"cell_A": [[5.774, 0.0, 0.0], [0.0, 8.165, 0.0], [0.0, 0.0, 38.4]], "symbols": "Ag Ag Ag Ag Ag Ag Ag Ag Ag Ag Ag Ag Ag Ag Ag Ag Ag Ag Ag Ag Ag Ag Ag Ag Ag Ag Ag Ag Ag Ag Ag Ag Al Al Hf Hf Hf Hf Hf Hf Al Al N N Hf Hf Hf Hf Al Al Al Al Hf Hf Hf Hf Hf Hf Al Al N N Hf Hf Hf Hf Al Al", "substrate_atoms": 32, "positions_from_the_learned_potential_A": [[1.44, 2.04, 7.13], [0.0, 0.0, 8.45], [1.45, 2.04, 9.95], [0.0, 0.0, 11.37], [1.51, 2.06, 12.76], [5.59, 7.97, 14.37], [1.13, 2.06, 15.4], [4.37, 0.41, 17.32], [1.44, 6.12, 7.13], [0.0, 4.08, 8.45], [1.45, 6.12, 9.95], [0.0, 4.08, 11.37], [1.34, 6.13, 12.81], [5.64, 4.34, 14.45], [1.55, 5.16, 17.11], [5.45, 3.19, 17.46], [4.33, 2.04, 7.13], [2.89, 0.0, 8.45], [4.33, 2.04, 9.95], [2.89, 0.0, 11.37], [4.4, 2.05, 12.7], [2.76, 7.99, 14.33], [4.02, 2.13, 15.28], [1.38, 7.82, 16.71], [4.33, 6.12, 7.13], [2.89, 4.08, 8.45], [4.33, 6.12, 9.95], [2.89, 4.08, 11.37], [4.23, 6.1, 12.82], [2.71, 4.4, 14.5], [4.33, 5.94, 16.4], [2.61, 2.6, 17.59], [1.22, 5.32, 31.27], [4.11, 0.41, 31.27], [2.68, 2.87, 30.66], [5.57, 2.85, 30.64], [4.12, 6.04, 29.91], [1.24, 7.84, 29.91], [1.24, 5.09, 28.43], [4.13, 0.63, 28.43], [1.25, 2.03, 28.38], [4.11, 3.69, 28.38], [2.68, 6.94, 28.39], [5.57, 6.94, 28.39], [1.24, 7.83, 26.83], [4.13, 6.06, 26.83], [2.68, 2.86, 26.11], [5.57, 2.86, 26.12], [4.13, 0.44, 25.62], [1.23, 5.28, 25.61], [1.23, 1.2, 24.32], [4.12, 4.52, 24.32], [2.68, 6.95, 23.82], [5.57, 6.94, 23.81], [4.12, 1.96, 23.11], [1.24, 3.76, 23.1], [1.23, 1.0, 21.53], [4.12, 4.73, 21.53], [1.26, 6.13, 21.51], [4.17, 7.75, 21.5], [2.64, 2.84, 21.55], [5.53, 2.9, 21.57], [1.19, 3.75, 20.04], [4.08, 1.97, 20.05], [2.68, 7.11, 19.23], [5.58, 6.69, 19.18], [3.79, 4.58, 18.76], [0.87, 1.16, 18.79]], "relaxed_positions_A": [[1.44, 2.04, 7.13], [0.0, 0.0, 8.45], [1.45, 2.04, 9.95], [0.0, 0.0, 11.37], [1.52, 2.05, 12.77], [5.59, 7.96, 14.38], [1.11, 2.07, 15.4], [4.37, 0.39, 17.29], [1.44, 6.12, 7.13], [0.0, 4.08, 8.45], [1.45, 6.12, 9.95], [0.0, 4.08, 11.37], [1.35, 6.13, 12.81], [5.64, 4.35, 14.47], [1.55, 5.18, 17.08], [5.45, 3.2, 17.46], [4.33, 2.04, 7.13], [2.89, 0.0, 8.45], [4.33, 2.04, 9.95], [2.89, 0.0, 11.37], [4.42, 2.04, 12.71], [2.78, 8.0, 14.33], [4.0, 2.16, 15.3], [1.42, 7.84, 16.74], [4.33, 6.12, 7.13], [2.89, 4.08, 8.45], [4.33, 6.12, 9.95], [2.89, 4.08, 11.37], [4.24, 6.1, 12.82], [2.7, 4.41, 14.49], [4.33, 5.92, 16.44], [2.6, 2.61, 17.59], [1.21, 5.32, 31.3], [4.1, 0.4, 31.3], [2.67, 2.87, 30.69], [5.55, 2.85, 30.67], [4.11, 6.04, 29.94], [1.23, 7.84, 29.93], [1.22, 5.09, 28.45], [4.12, 0.63, 28.45], [1.24, 2.03, 28.41], [4.1, 3.69, 28.41], [2.67, 6.94, 28.42], [5.55, 6.94, 28.41], [1.23, 7.83, 26.86], [4.11, 6.05, 26.86], [2.67, 2.86, 26.14], [5.56, 2.86, 26.15], [4.12, 0.44, 25.64], [1.22, 5.28, 25.64], [1.22, 1.2, 24.34], [4.11, 4.52, 24.35], [2.67, 6.95, 23.85], [5.56, 6.94, 23.84], [4.12, 1.96, 23.12], [1.23, 3.76, 23.12], [1.22, 1.01, 21.54], [4.1, 4.72, 21.54], [1.25, 6.15, 21.55], [4.15, 7.74, 21.54], [2.63, 2.84, 21.56], [5.52, 2.89, 21.57], [1.16, 3.76, 20.05], [4.06, 1.96, 20.06], [2.66, 7.11, 19.26], [5.56, 6.73, 19.23], [3.77, 4.59, 18.76], [0.85, 1.17, 18.78]], "largest_force_eV_per_A": 0.04}, "notes_on_the_results": {"warnings": ["The joined cell has rearranged, moving an atom of Ag in Ag by 1.7 Å, and another search could end elsewhere.", "In the joined cell, through much of the slab of Ag, some distances between neighbours have changed by about 0.5 Å beyond any strain, so it may no longer have the structure that is named."]}, "run_times": ["structure search with the learned potential PET-MAD and D3 (68 atoms): 150 s on 16 vCPUs (AMD EPYC).", "r²SCAN+rVV10 relaxation of a slab in our DFT code, 3 runs (32 to 68 atoms): 18 to 190 s each on 16 vCPUs (AMD EPYC).", "r²SCAN+rVV10 single point of a slab in our DFT code, 3 runs (32 to 68 atoms): 31 to 204 s each on 16 vCPUs (AMD EPYC)."]}